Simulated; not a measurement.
{"formula": "Ag2CdSnSeS3", "space_group": "Cm", "property": "Pockels effect", "method": {"name": "r²SCAN perturbation theory for χ⁽²⁾, the Raman tensors and the Born charges, and r²SCAN+rVV10 finite displacements for the vibrations at Γ, in a clamped cell at 0 K and at low optical frequency", "program": "The DFT code, with our own scripts for combining those by Veithen, Gonze and Ghosez's formula", "known_error": "The error of these figures isn't known, since our tests against measurement counted no such run."}, "notes": ["Where a cation has a lone pair, as Pb, Bi and Sn can, r²SCAN can greatly overstate the polar distortion, as it did in PbTiO₃ and Sn₂P₂S₆.", "The values leave out spin–orbit coupling.", "The remaining notes are on the crystal's structure and ground state.", "r²SCAN+rVV10 puts Cu's and Ag's filled d levels too high, so such a compound's gap is typically 0.6 to 1.1 eV too narrow, and can close."], "caution": "Some of these results are doubtful; see the notes after them.", "structure": {"cell": {"a": 8.214, "b": 8.092, "c": 7.252, "beta": 124.16}, "sites": [["Ag", "4b", 0, 0.2295, 0], ["Cd", "2a", 0.4849, 0, 0.481], ["Sn", "2a", 0.9853, 0, 0.4856], ["Se", "2a", 0.3576, 0, 0.7452], ["S", "2a", 0.8603, 0, 0.7182], ["S", "4b", 0.3681, 0.261, 0.2417]], "relaxed_in": "r²SCAN+rVV10", "starting_structure": "a calculated one from the Open Quantum Materials Database"}, "values": {"largest_r_pm_per_V": null, "largest_n3r_pm_per_V": null, "largest_n3r_over_the_permittivity_along_the_field_pm_per_V": null}, "ground_state": {"method": "r²SCAN+rVV10", "program": "dft", "energy_above_hull_meV_per_atom": 23, "magnetic_order": "none"}, "notes_on_the_results": {"notes": ["This run failed a check, so its figures are only in these notes, as calculated, and aren't given as values. In r²SCAN+rVV10 the least direct gap is only 0.48 eV, which is too small for us to rely on a response of third order.", "The electrons' response keeps r²SCAN's own gap, which is about 0.5 eV on its k-mesh, though a mesh can miss the band edges. The cell is clamped, as above its acoustic resonances, so the part that a piezoelectric strain adds is left out.", "r in pm/V, with its electrons' and its ions' parts in brackets, and x along a, y along b and z normal to both: r₁₃ = −3.46 (−1.82, −1.64), r₅₁ = −3.43 (−1.78, −1.65), r₄₂ = +3.17 (−0.21, +3.38), r₂₃ = +2.50 (−0.22, +2.72), r₆₂ = −0.73 (−0.20, −0.53), r₁₁ = −0.61 (−0.24, −0.37), and the other independent entries are smaller.", "The largest coefficient for any polarisation of the light and direction of the field is 4.64 pm/V, for light polarised at θ = 53° from z and φ = 0° from x, and a field at θ = 56° from z and φ = 0° from x. The clamped permittivity along that field is 10.5.", "Of that coefficient, taken as positive, the electrons give +2.57 pm/V and the ions +2.07. The ions' largest parts come from the vibrations at 325 cm⁻¹ (+1.37 pm/V, with its kinetic energy 94% on S), 211 cm⁻¹ (+1.06 pm/V, with 69% on S, 12% on Sn and 11% on Ag) and 225 cm⁻¹ (−0.95 pm/V, with 58% on Se, 24% on Sn and 16% on S).", "The electrons' refractive index n at low frequency is 2.691 for light polarised along b; 2.715 at θ = 66° from z and φ = 180° from x; 2.761 at θ = 24° from z and φ = 0° from x (x lies along a, and z is normal to a and b). A field E changes the refractive index n by −n³rE/2.", "The product n³r reaches 96.6 pm/V, for about the same light and field as r.", "The ratio of n³r to the clamped permittivity along the field reaches 9.26 pm/V, for about the same light and field as r."]}, "run_times": {"this_property": ["r²SCAN DFPT Raman tensors and χ⁽²⁾ with their ground state (8 atoms, 4×4×4 k-mesh, 567-point k-mesh for the density and further k-points of its own for the field's response): 24 min on 16 vCPUs (AMD EPYC).", "r²SCAN+rVV10 finite-difference Γ-point phonons with their ground state (8 atoms, 180 k-points): 2.9 min on 16 vCPUs (AMD EPYC).", "r²SCAN DFPT permittivity and Born charges with their ground state (8 atoms, 180 k-points, 180-point k-mesh for the density and further k-points of its own for the field's response): 99 s on 16 vCPUs (AMD EPYC).", "Together these used 7.7 vCPU-hours."]}}